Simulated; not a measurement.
{"formula": "LaNiP", "space_group": "P6_3/mmc", "property": "vacancy", "of": {"defect": "Ni vacancy", "charge": 0}, "method": {"name": "r²SCAN supercell, relaxed in a fixed cell", "program": "dft", "known_error": "In 25 pure metals the vacancy's energy was 0.3 eV from the measured one on average and up to 1.1 eV off; no alloy or metallic compound was checked, and of magnetic compounds only two oxides, whose O vacancies were 0.3 and 0.9 eV too high."}, "notes": ["It is in a supercell of 84 atoms that repeats every 10.6 Å.", "In the compound the chemical potential of Ni is at most its element's, and wherever it is lower, the vacancy costs less by as much."], "values": {"formation_energy_with_its_atom_put_in_its_element_eV": 0.68, "the_same_with_no_atom_moved_eV": 0.85, "element_as": "ferromagnetic fcc Ni (space group Fm-3m)", "change_of_net_moment_muB": 0.0}, "structure": {"cell": {"a": 4.014, "c": 16.477}, "sites": [["La", "2a", 0, 0, 0], ["La", "2b", 0, 0, 0.25], ["Ni", "4f", "1/3", "2/3", 0.1236], ["P", "4f", "1/3", "2/3", 0.6255]], "relaxed_in": "r²SCAN", "starting_structure": "a calculated one from the Materials Project"}, "ground_state": {"method": "r²SCAN", "program": "dft", "energy_above_hull_meV_per_atom": 11, "magnetic_order": "none"}, "notes_on_the_results": {"notes": ["Relaxing moves the nearest atoms: 3 P by 0.12 Å outwards.", "A learned potential (PET-OMat) gave DFT its first guess, and found no other low minimum by pushing the atoms around this vacancy.", "The remaining notes are on the crystal's structure and ground state.", "The crystal lies 11 meV per atom above another structure of this formula, in space group P6_3/mmc too but with its atoms arranged differently."]}, "run_times": {"this_property": ["The learned potential PET-OMat, relaxations of a supercell with a vacancy (83 atoms, 1 defect position): 44 s on 16 vCPUs (Intel Xeon).", "r²SCAN relaxation in a fixed cell, 2 runs (18 k-points, 4 steps): 69 s (84 atoms) and 1.8 min (83 atoms) on 16 vCPUs.", "r²SCAN single point, 5 runs: from 22 s (12 atoms, 1,008 k-points) to 8.9 min (83 atoms, 144 k-points) on 16 vCPUs, summing to 16 min.", "r²SCAN single point (12 atoms, 126 k-points): 19 s on 4 vCPUs (Intel Xeon).", "Together these used 5.3 vCPU-hours.", "Its runs, timed or not, include those on the perfect crystal, but not any shared ones behind its element's energy."]}}